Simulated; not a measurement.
{"formula": "SrSn2Te3", "space_group": "P-3m1", "property": "large polarons", "method": {"name": "r²SCAN+rVV10, by Fröhlich's model and Feynman's solution of it, from the band masses, the Born charges and the vibrations at Γ, with the response to a field in r²SCAN", "program": "dft", "known_error": "In our tests on six simple semiconductors and halides, the electrons' coupling lay within 20% of the value that follows from measurements in five (listed by Devreese, arXiv:cond-mat/0004497) and was half of it in CuCl (whose measured phonon we took from memory), and holes, edges of d or f bands and compounds of Pb, Bi or Po weren't tested."}, "notes": ["Spin–orbit coupling is left out. Where an edge is made of the levels of Sn or Te, other than s levels, it can change that carrier's mass severalfold, and the other values change with the mass.", "Masses are in electron masses, at the polar phonons' energy from each band edge, and α is the Fröhlich coupling. The model leaves out short-range forces, which can trap a carrier whatever its α.", "The remaining notes are on the crystal's structure and ground state.", "Without spin–orbit coupling, a narrow gap in r²SCAN+rVV10 of a compound of Sb, Te, Hg or Tl can be too wide as well as too narrow.", "With spin–orbit coupling a gap in r²SCAN+rVV10 is usually too narrow, so it needn't be nearer the real one than the gap without."], "caution": "Some of these results are doubtful; see the notes after them.", "structure": {"cell": {"a": 4.564, "c": 11.264}, "sites": [["Sr", "1a", 0, 0, 0], ["Sn", "2d", "1/3", "2/3", 0.3404], ["Te", "1b", 0, 0, 0.5], ["Te", "2d", "1/3", "2/3", 0.8222]], "relaxed_in": "r²SCAN+rVV10", "starting_structure": "a calculated one from the Open Quantum Materials Database"}, "values": {"electron_frohlich_coupling": 0.81, "electron_polaron_binding_meV": 12, "electron_polaron_mass_m_e": 0.23, "hole_frohlich_coupling": 0.735, "hole_polaron_binding_meV": 11, "hole_polaron_mass_m_e": 0.19, "mean_longitudinal_polar_phonon_meV": 15}, "ground_state": {"method": "r²SCAN+rVV10", "program": "dft", "energy_above_hull_meV_per_atom": 48, "magnetic_order": "none"}, "notes_on_the_results": {"notes": ["ε∞ is 15.13 and ε₀ is 121, and 1/ε∞ − 1/ε₀, as a mean over directions, is 0.0567. The longitudinal polar modes that screen most lie between 8 and 20 meV.", "Electrons, at Γ: the conductivity mass is 0.20, and α uses ⟨√m⟩² = 0.21. Summed over the polar modes, α is 0.81, and with a mean phonon of 15 meV the length √(ħ/2mω) is 34.3 Å. The polaron is bound by 12.3 meV, and its mass is 0.23. With the band's anisotropy, the coupling is taken to add to the polaron's mass as α = 0.91 would in a round band. By direction and band, the masses run from about 0.14 to 0.59 or more, so one mass stands for them only roughly.", "Holes, at Γ: the conductivity mass is 0.16, and α uses ⟨√m⟩² = 0.18. Summed over the polar modes, α is 0.73, and with a mean phonon of 15 meV the length √(ħ/2mω) is 37.8 Å. The polaron is bound by 11.1 meV, and its mass is 0.19. By direction and band, the masses run from about 0.12 to 0.42 or more, so one mass stands for them only roughly.", "With so narrow a calculated gap, ε∞ and a light band's mass can be far off, and the polarons' values with them.", "The remaining notes are on the crystal's structure and ground state.", "Another structure of this formula, one from Alexandria in space group Immm, lies 8 meV per atom below the crystal."]}, "run_times": {"this_property": ["r²SCAN+rVV10 finite-difference Γ-point phonons with their ground state, 2 runs (6 atoms): 21 s (144 k-points) and 1.8 min (605 k-points) on 16 vCPUs.", "r²SCAN DFPT permittivity and Born charges with their ground state (6 atoms, 144 k-points, further k-points of its own for the field's response): 65 s on 16 vCPUs (Intel Xeon).", "r²SCAN+rVV10 single point with band energies (6 atoms, 144 k-points, bands at 56 k-points): 18 s on 4 vCPUs (Intel Xeon).", "Together these used 53 vCPU-minutes."]}}